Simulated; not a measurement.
{"formula": "C3H6N10O2", "space_group": "Pc", "property": "electric field gradients and quadrupole couplings", "method": {"name": "r²SCAN+rVV10", "program": "dft", "known_error": "In our tests on 74 crystals, 83 quadrupole couplings of various elements lay typically 10% from the measured ones, and within 25% four times in five, though small ones can be far off."}, "notes": ["The gradients are for atoms at rest. Vzz is the tensor's principal value of largest size. A coupling is the size of eQVzz/h, for the isotope's tabulated quadrupole moment Q (Stone, IAEA, INDC(NDS)-0833, 2021). A site's number counts its element's sites in the structure's order.", "Our tests had no ²H, and no ¹⁴N in a molecule. Where water or a CH₃, NH₃ or NH₄ group turns, a measured coupling is an average, and can be far smaller.", "The remaining notes are on the crystal's structure and ground state.", "In a crystal of molecules, the gap in r²SCAN+rVV10 was typically 35 to 45% narrower than by G₀W₀ in our tests."], "caution": "Some of these results are doubtful; see the notes after them.", "structure": {"cell": {"a": 3.443, "b": 9.457, "c": 12.733, "beta": 93.41}, "sites": [["C", "2a", 0, 0.172, 0], ["C", "2a", 0.0916, 0.2233, 0.9013], ["C", "2a", 0.6077, 0.2968, 0.3323], ["H", "2a", 0.4041, 0.0943, 0.3369], ["H", "2a", 0.4285, 0.2515, 0.4776], ["H", "2a", 0.6185, 0.1417, 0.2225], ["H", "2a", 0.6234, 0.4207, 0.4643], ["H", "2a", 0.8206, 0.365, 0.1973], ["H", "2a", 0.8726, 0.484, 0.3049], ["O", "2a", 0.1747, 0.0562, 0.4838], ["O", "2a", 0.9008, 0.0078, 0.126], ["N", "2a", 0.0257, 0.0347, 0.0392], ["N", "2a", 0.2376, 0.149, 0.8187], ["N", "2a", 0.3218, 0.2223, 0.7425], ["N", "2a", 0.4157, 0.275, 0.6689], ["N", "2a", 0.5097, 0.1708, 0.2913], ["N", "2a", 0.5422, 0.326, 0.4318], ["N", "2a", 0.7593, 0.3939, 0.2715], ["N", "2a", 0.8744, 0.3926, 0.995], ["N", "2a", 0.8664, 0.2816, 0.0558], ["N", "2a", 1.0077, 0.3606, 0.8998]], "relaxed_in": "r²SCAN+rVV10", "starting_structure": "a measured one from the Crystallography Open Database"}, "values": {"sites": {"C1": {"Vzz_1e21_V_per_m2": 2.22, "asymmetry": 0.42}, "C2": {"Vzz_1e21_V_per_m2": -1.71, "asymmetry": 0.25}, "C3": {"Vzz_1e21_V_per_m2": 2.8, "asymmetry": 0.09}, "H1": {"Vzz_1e21_V_per_m2": 3.55, "asymmetry": 0.18, "isotope": "2H", "quadrupole_coupling_size_MHz": 0.245, "highest_NQR_line_MHz": 0.195}, "H2": {"Vzz_1e21_V_per_m2": 3.58, "asymmetry": 0.19, "isotope": "2H", "quadrupole_coupling_size_MHz": 0.248, "highest_NQR_line_MHz": 0.197}, "H3": {"Vzz_1e21_V_per_m2": 3.46, "asymmetry": 0.19, "isotope": "2H", "quadrupole_coupling_size_MHz": 0.239, "highest_NQR_line_MHz": 0.191}, "H4": {"Vzz_1e21_V_per_m2": 3.13, "asymmetry": 0.22, "isotope": "2H", "quadrupole_coupling_size_MHz": 0.216, "highest_NQR_line_MHz": 0.174}, "H5": {"Vzz_1e21_V_per_m2": 3.2, "asymmetry": 0.2, "isotope": "2H", "quadrupole_coupling_size_MHz": 0.221, "highest_NQR_line_MHz": 0.177}, "H6": {"Vzz_1e21_V_per_m2": 3.05, "asymmetry": 0.21, "isotope": "2H", "quadrupole_coupling_size_MHz": 0.211, "highest_NQR_line_MHz": 0.169}, "O1": {"Vzz_1e21_V_per_m2": -20.7, "asymmetry": 0.94, "isotope": "17O", "quadrupole_coupling_size_MHz": 12.8, "highest_NQR_line_MHz": 3.42}, "O2": {"Vzz_1e21_V_per_m2": -21.0, "asymmetry": 0.87, "isotope": "17O", "quadrupole_coupling_size_MHz": 13.0, "highest_NQR_line_MHz": 3.51}, "N1": {"Vzz_1e21_V_per_m2": -1.9, "asymmetry": 0.76, "Vzz_axis": "at 61° to its shortest bond (to O)", "isotope": "14N", "quadrupole_coupling_size_MHz": 0.94, "highest_NQR_line_MHz": 0.884}, "N2": {"Vzz_1e21_V_per_m2": 10.6, "asymmetry": 0.2, "Vzz_axis": "at 16° to its shortest bond (to N)", "isotope": "14N", "quadrupole_coupling_size_MHz": 5.25, "highest_NQR_line_MHz": 4.2}, "N3": {"Vzz_1e21_V_per_m2": 1.6, "asymmetry": 0.52, "Vzz_axis": "at 54° to its shortest bond (to N)", "isotope": "14N", "quadrupole_coupling_size_MHz": 0.791, "highest_NQR_line_MHz": 0.697}, "N4": {"Vzz_1e21_V_per_m2": 4.71, "asymmetry": 0.17, "Vzz_axis": "at 88° to its shortest bond (to N)", "isotope": "14N", "quadrupole_coupling_size_MHz": 2.33, "highest_NQR_line_MHz": 1.84}, "N5": {"Vzz_1e21_V_per_m2": -8.6, "asymmetry": 0.31, "Vzz_axis": "at 84° to the line to its nearest atom, an H", "isotope": "14N", "quadrupole_coupling_size_MHz": 4.25, "highest_NQR_line_MHz": 3.52}, "N6": {"Vzz_1e21_V_per_m2": -8.16, "asymmetry": 0.36, "Vzz_axis": "at 89° to the line to its nearest atom, an H", "isotope": "14N", "quadrupole_coupling_size_MHz": 4.03, "highest_NQR_line_MHz": 3.39}, "N7": {"Vzz_1e21_V_per_m2": -7.67, "asymmetry": 0.43, "Vzz_axis": "at 85° to the line to its nearest atom, an H", "isotope": "14N", "quadrupole_coupling_size_MHz": 3.79, "highest_NQR_line_MHz": 3.25}, "N8": {"Vzz_1e21_V_per_m2": -8.75, "asymmetry": 0.55, "Vzz_axis": "at 54° to its shortest bond (to N)", "isotope": "14N", "quadrupole_coupling_size_MHz": 4.32, "highest_NQR_line_MHz": 3.84}, "N9": {"Vzz_1e21_V_per_m2": -8.35, "asymmetry": 0.33, "Vzz_axis": "at 61° to its shortest bond (to N)", "isotope": "14N", "quadrupole_coupling_size_MHz": 4.13, "highest_NQR_line_MHz": 3.43}, "N10": {"Vzz_1e21_V_per_m2": -7.5, "asymmetry": 0.69, "Vzz_axis": "at 43° to its shortest bond (to C)", "isotope": "14N", "quadrupole_coupling_size_MHz": 3.71, "highest_NQR_line_MHz": 3.42}}}, "ground_state": {"method": "r²SCAN+rVV10", "program": "dft", "energy_above_hull_meV_per_atom": 379, "magnetic_order": "none"}, "notes_on_the_results": {"notes": ["By Löwdin's projections, N2's p orbital along the axis of Vzz holds 0.98 electrons, and the two across it 1.43 each on average; N5's p orbital along the axis of Vzz holds 1.70 electrons, and the two across it 1.28 each on average; N8's p orbital along the axis of Vzz holds 1.46 electrons, and the two across it 1.06 each on average. These counts move charge from anions to cations, so they compare only between sites with like neighbours, and to about 0.03 electron. In our tests such counts followed large changes of a gradient, but not always those of about 10%.", "Where the asymmetry is near 1, Vzz's sign and axis say little.", "The remaining notes are on the crystal's structure and ground state.", "Its volume ends 5% smaller than in the measured structure from which it began. The calculation leaves out thermal and zero-point expansion."]}, "run_times": {"this_property": ["r²SCAN+rVV10 single point with electric field gradients (42 atoms, 96 k-points): 24 s on 16 vCPUs (AMD EPYC).", "r²SCAN+rVV10 single point (42 atoms, 96 k-points): 32 s on 16 vCPUs (AMD EPYC).", "Together these used 15 vCPU-minutes."]}}